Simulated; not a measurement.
{"formula": "MnWF6", "space_group": "R-3", "property": "orbital make-up of the electronic states", "method": {"name": "r²SCAN+U (U = 1.7 eV on Mn and 3 eV on W), with Löwdin's projections of the states", "program": "our DFT code", "known_error": "In our tests on eleven compounds of Cr to Ni, VASP's U, which acts on other orbitals than our DFT code's, gave the d states 1 to 9 points more of the valence edge, in one made the lowest empty state another band's, and moved the d states' centre up by up to 0.4 eV and the anion's p down by up to 0.6 in the five where those were compared, while another choice of orbitals often changes a share by 10 to 60% of itself."}, "notes": ["Our DFT code projects the states on free atoms' orbitals, made orthogonal by Löwdin's method, and our own script averages over energy, so counts and shares are approximate.", "A shell's centre is the mean energy of the middle 80% of its filled states, over all its element's atoms, and its marks are the means around their 10% and 90% points. Its count includes its share of the bonds, so a formally empty shell has one too.", "What a shell has below the lowest energy that is counted, as in the 2s bands of N, O and F, is left out, so its count can be short.", "Energies are from the valence-band top, and states are counted down to −12 eV. A shell may have gaps between its marks, so its centre is a mean and needn't be a level. Weight in a distant band can pull a mark far out, and the centre too.", "The U lowers the filled states of the shell that it acts on and raises the empty ones, so these figures depend on its size.", "The shares of the highest filled and the lowest empty state are means over any states that are degenerate with them. Those within 0.3 eV can differ, since a flatter band nearby can outweigh that state.", "The rest of the states lies in shells that aren't named, such as most elements' outer s, or in no orbital, as between the atoms. Most metals' empty p shells aren't projected on, so their neighbours' counts and shares take in part of that weight.", "These states are calculated without spin–orbit coupling, which would split W 5d.", "The remaining notes are on the crystal's structure and ground state.", "The gap in r²SCAN+U may be too narrow, but a U on Mo or W can also open a gap in a crystal that is really a metal.", "The magnetic orders were compared without spin–orbit coupling, which is strong on W, and can change which is lowest.", "r²SCAN+U can choose the wrong magnetic order, or give one to a crystal that really has none."], "caution": "The crystal's structure or ground state is in some doubt; see the notes after the results.", "values": {"filled_shells": {"Mn 3d": {"electrons_per_atom": 5.1, "centre_eV": -2.19, "lower_mark_eV": -5.7, "upper_mark_eV": -0.9}, "W 5d": {"electrons_per_atom": 3.3, "centre_eV": -3.89, "lower_mark_eV": -7.2, "upper_mark_eV": -0.1}, "F 2p": {"electrons_per_atom": 5.6, "centre_eV": -5.14, "lower_mark_eV": -7.0, "upper_mark_eV": -3.8}}, "shares_within_0.3_eV_of_the_valence_band_top_percent": {"W 5d": 65, "F 2p": 32, "Mn 3d": 1, "the rest": 2}, "shares_within_0.3_eV_of_the_conduction_band_bottom_percent": {"W 5d": 77, "F 2p": 17, "Mn 3d": 1, "the rest": 4}, "shares_of_the_highest_filled_state_percent": {"W 5d": 64, "F 2p": 34, "the rest": 2}, "shares_of_the_lowest_empty_state_percent": {"W 5d": 75, "F 2p": 15, "Mn 3d": 4, "the rest": 6}, "other_spins_edge_below_the_valence_band_top_eV": 0.77, "other_spins_edge_above_the_conduction_band_bottom_eV": 1.04, "top_and_bottom_have_opposite_spins": false}, "structure": {"cell": {"a": 5.205, "c": 14.66}, "sites": [["Mn", "3a", 0, 0, 0], ["W", "3b", 0, 0, 0.5], ["F", "18f", 0.0149, 0.38, 0.248]], "relaxed_in": "r²SCAN+U (U = 1.7 eV on Mn and 3 eV on W)", "starting_structure": "a calculated one from the Alexandria database"}, "ground_state": {"method": "r²SCAN+U", "program": "our DFT code", "energy_above_hull_meV_per_atom": 0, "magnetic_order": "ferrimagnetic"}, "notes_on_the_results": {"notes": ["The remaining notes are on the crystal's structure and ground state.", "The electrons with a U may settle in several states, and this is the lowest that a search found in this cell."]}, "run_times": {"this_property": ["Our DFT code, r²SCAN+U single point with density of states (8 atoms, 6×6×6 k-mesh, 13×13×13 k-mesh for the density of states, spin-polarised): 17 s on 16 vCPUs (AMD EPYC)."]}}